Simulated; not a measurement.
{"material": "amorphous Hf₅₈Ta₃₃Zr₉ oxide", "family": "optical oxide films and glasses", "design": {"base": "Hf", "second": "Ta", "second_percent": 33, "third": "Zr", "third_percent": 9, "fourth": null, "fourth_percent": 0}, "nominal_atomic_percent": {"Hf": 18.33, "O": 68.4, "Ta": 10.43, "Zr": 2.84}, "method": "One cell of this glass, which learned potentials quenched from the melt and DFT then relaxed. One cell's values scatter about the glass's. Springs kept the hot anions from pairing. So fast a quench leaves more disorder than a real glass has, and the composition may really crystallise or unmix. VASP then calculated the cells in r²SCAN+rVV10 at one k-point, without spin. A cell counts as relaxed if no force is over 0.15 eV/Å. A learned potential proposes how the ions follow a strain or a field, and directions in which it slides are pinned. That can leave one cell's modulus a fifth too high. The moduli are Voigt's averages, an upper bound. Neighbours are counted within 1.32 times the cation's usual distance to its three nearest anions, and their means are over the cations. The mean bond length averages each kind of bond's median. The formation energy is from the elements' crystals and molecules, whose runs had their own cutoff and k-meshes, with no correction. The electrons' responses are plain r²SCAN's. The spectrum is of independent electrons on a finer mesh, with the empty bands raised by HSE06's shift. Tauc's line is fitted where α is 30,000 to 200,000 per cm, and no gap is given where it ends well below the cells' lowest transitions. The index is at 633 nm, from ε∞ in a finite field, with that spectrum's dispersion.", "check_against_measurements": {"summary": "Against measurements on dense films and bulk glasses of oxides and oxynitrides, this method's mean error, and its root-mean-square error in a change, were: density 1% low and 5% (45 cases); Young's modulus 18% low and 21% (29 cases); index 1% high and 3% (34 cases); dielectric constant κ 3% low and 37% (76 cases); Tauc gap 13% low and 23% (31 cases, and 1 with no value). Over amorphous materials of all sorts, they were 1% high and 2% for 50 bond lengths, and 1% high and 13% for 53 coordination numbers. No formation energy or thermal conductivity was compared.", "properties": {"density": {"bar": "met", "least_change_taken_as_resolved": "12%"}, "Young's modulus": {"bar": "missed, with an error in a change of 21% (23% among films), against a bar of 11% and 64% for predicting no change", "least_change_taken_as_resolved": "26%"}, "refractive index": {"bar": "missed, with an error in a change of 4.1% among films, against a bar of 3.5% and 19% for predicting no change", "least_change_taken_as_resolved": "7%"}, "dielectric constant κ": {"bar": "missed, with an error in a change of 37% (45% among films), against a bar of 15% and 90% for predicting no change", "least_change_taken_as_resolved": "57%"}, "Tauc gap": {"bar": "missed, with an error in a change of 23%, against a bar of 9% and 39% for predicting no change", "least_change_taken_as_resolved": "26%"}, "mean bond length": {"bar": "missed, with an error in a change of 2.7% among films, against a bar of 2% and 22% for predicting no change", "least_change_taken_as_resolved": "4%"}, "mean coordination number": {"bar": "missed, with an error in a change of 13% (15% among films), against a bar of 10% and 69% for predicting no change", "least_change_taken_as_resolved": "17%"}}}, "atoms_in_the_cell": {"Hf": 18, "O": 70, "Ta": 12, "Zr": 2}, "density_g_per_cm3": 8.769, "youngs_modulus_gpa": 141.913, "mean_coordination": 6.375, "mean_bond_length_angstrom": 2.073, "formation_energy_ev_per_atom": -3.45, "bulk_modulus_gpa": 128.941, "shear_modulus_gpa": 53.895, "failures": [], "structure_from_the_learned_potential": {"cubic_cell_side_angstrom": 10.897, "positions_angstrom": {"Hf": [[10.857, 4.14, 5.632], [7.619, 7.606, 1.37], [7.373, 4.065, 0.15], [2.535, 2.288, 6.735], [4.367, 10.383, 6.107], [2.123, 9.57, 0.473], [7.841, 0.374, 0.598], [1.522, 6.028, 8.228], [9.828, 2.481, 2.252], [7.84, 10.876, 3.911], [9.876, 8.631, 9.374], [9.612, 4.231, 8.698], [8.968, 6.968, 6.602], [4.011, 3.815, 9.971], [6.936, 9.144, 9.148], [5.054, 6.717, 10.407], [6.159, 5.667, 7.509], [5.145, 9.741, 2.02]], "O": [[3.152, 9.256, 9.44], [10.369, 7.961, 5.568], [9.375, 5.576, 5.142], [5.776, 7.894, 2.742], [9.278, 4.898, 10.635], [3.114, 0.486, 7.707], [5.892, 7.408, 8.63], [7.822, 6.74, 3.302], [0.692, 1.906, 3.306], [0.655, 2.17, 6.124], [3.635, 5.938, 3.655], [0.247, 2.632, 0.779], [3.045, 2.703, 0.527], [4.71, 2.872, 3.234], [1.37, 7.588, 0.764], [5.531, 3.204, 0.572], [5.714, 4.911, 9.471], [1.396, 4.672, 4.428], [0.733, 4.526, 9.689], [5.746, 10.147, 4.041], [3.446, 8.531, 1.75], [0.61, 9.546, 9.986], [7.005, 1.767, 4.264], [1.286, 10.53, 1.929], [1.85, 4.351, 6.915], [3.62, 0.485, 2.769], [8.233, 7.853, 10.31], [5.417, 10.072, 7.906], [10.571, 5.525, 7.296], [8.793, 10.225, 10.107], [0.161, 10.824, 7.594], [4.959, 2.178, 9.06], [7.034, 6.79, 5.939], [6.558, 4.447, 4.395], [10.875, 6.848, 9.624], [7.473, 9.632, 1.945], [4.521, 5.672, 6.445], [8.195, 5.647, 7.987], [3.278, 5.749, 9.254], [5.827, 8.565, 0.121], [9.054, 0.646, 2.42], [1.915, 0.645, 9.937], [9.28, 0.574, 5.239], [1.673, 7.615, 3.692], [8.373, 2.263, 0.602], [6.413, 0.153, 9.958], [2.12, 6.725, 6.252], [7.787, 3.263, 9.184], [10.571, 2.258, 8.903], [4.013, 10.814, 0.486], [9.618, 3.482, 4.023], [8.368, 4.208, 2.036], [0.913, 10.07, 4.597], [2.601, 2.928, 8.794], [2.565, 9.357, 6.509], [9.62, 6.969, 1.413], [6.056, 0.801, 1.713], [7.895, 9.086, 4.884], [8.546, 8.608, 7.833], [6.607, 5.992, 0.666], [3.805, 5.902, 0.876], [0.819, 8.201, 7.828], [5.444, 1.321, 6.287], [8.19, 0.745, 7.709], [9.321, 3.133, 6.869], [3.763, 3.375, 5.538], [2.964, 0.833, 5.2], [6.334, 3.63, 6.775], [4.892, 8.457, 5.63], [1.204, 5.336, 1.723]], "Ta": [[6.356, 8.087, 4.559], [4.462, 1.916, 1.685], [10.844, 6.002, 0.449], [1.778, 0.479, 3.57], [5.657, 2.822, 4.99], [8.204, 4.96, 3.763], [2.58, 6.685, 2.133], [1.238, 8.325, 5.355], [3.029, 5.263, 5.306], [1.136, 2.394, 10.066], [9.818, 1.228, 6.867], [1.689, 9.887, 8.262]], "Zr": [[4.348, 0.189, 9.414], [6.698, 2.035, 7.992]]}}, "structure_relaxed_by_dft": {"cubic_cell_side_angstrom": 10.819, "positions_angstrom": {"Hf": [[10.773, 4.141, 5.576], [7.616, 7.566, 1.353], [7.242, 4.107, 0.142], [2.528, 2.309, 6.721], [4.353, 10.304, 6.046], [2.137, 9.333, 0.45], [7.785, 0.393, 0.617], [1.489, 6.079, 8.146], [9.722, 2.499, 2.217], [7.855, 10.767, 3.922], [9.819, 8.586, 9.283], [9.511, 4.256, 8.62], [8.878, 7.008, 6.488], [3.919, 3.931, 10.03], [6.91, 9.141, 9.069], [4.873, 6.873, 10.448], [6.108, 5.635, 7.55], [5.156, 9.657, 1.993]], "O": [[3.149, 9.159, 9.343], [10.377, 7.781, 5.379], [9.223, 5.498, 5.16], [5.659, 7.834, 2.753], [9.15, 4.885, 10.549], [3.098, 0.49, 7.632], [5.828, 7.385, 8.696], [7.731, 6.742, 3.322], [0.719, 1.902, 3.215], [0.66, 2.176, 6.089], [3.7, 5.747, 3.568], [0.194, 2.638, 0.74], [2.958, 2.603, 0.546], [4.622, 2.756, 3.255], [1.348, 7.403, 0.803], [5.459, 3.162, 0.633], [5.622, 4.908, 9.476], [1.35, 4.793, 4.374], [0.706, 4.507, 9.657], [5.784, 10.073, 4.082], [3.669, 8.053, 1.217], [0.641, 9.437, 9.956], [7.0, 1.753, 4.235], [1.379, 10.32, 1.932], [1.855, 4.356, 6.839], [3.674, 0.316, 2.794], [8.232, 7.777, 10.231], [5.37, 10.004, 7.848], [10.504, 5.516, 7.227], [8.716, 10.152, 10.036], [0.105, 10.725, 7.599], [4.853, 2.213, 9.036], [6.925, 6.756, 5.941], [6.429, 4.445, 4.342], [10.779, 6.791, 9.562], [7.455, 9.554, 2.017], [4.494, 5.671, 6.432], [8.143, 5.692, 7.929], [3.222, 5.885, 9.199], [5.921, 8.679, 0.137], [9.009, 0.649, 2.39], [1.898, 0.628, 9.768], [9.277, 0.579, 5.206], [1.946, 7.648, 3.56], [8.267, 2.28, 0.588], [6.386, 0.286, 9.823], [2.141, 6.73, 6.21], [7.686, 3.303, 9.11], [10.475, 2.248, 8.804], [3.94, 10.675, 0.494], [9.546, 3.485, 3.975], [8.258, 4.207, 2.008], [0.859, 10.025, 4.556], [2.56, 3.003, 8.756], [2.518, 9.32, 6.433], [9.553, 6.84, 1.475], [6.01, 0.75, 1.672], [7.903, 8.968, 4.934], [8.481, 8.598, 7.751], [6.472, 6.052, 0.687], [3.76, 5.461, 0.779], [0.765, 8.152, 7.763], [5.402, 1.317, 6.273], [8.107, 0.738, 7.657], [9.23, 3.149, 6.811], [3.74, 3.367, 5.512], [2.95, 0.855, 5.153], [6.274, 3.626, 6.751], [4.779, 8.374, 5.574], [1.21, 5.149, 1.717]], "Ta": [[6.3, 8.038, 4.545], [4.391, 1.859, 1.672], [10.766, 5.896, 0.443], [1.785, 0.468, 3.539], [5.635, 2.793, 4.974], [8.096, 4.941, 3.74], [2.632, 6.394, 2.069], [1.3, 8.261, 5.209], [3.035, 5.235, 5.289], [1.125, 2.378, 9.975], [9.743, 1.25, 6.858], [1.688, 9.839, 8.193]], "Zr": [[4.306, 0.232, 9.364], [6.6, 2.013, 8.007]]}}, "run_times": ["melt and quench on the learned potential PET-MAD-S 1.6 (with VASP's single points, to correct its pressure), 6 runs (98 to 102 atoms): 7,319 to 11,178 s each on 4 vCPUs (AMD EPYC).", "r²SCAN+rVV10 relaxation in VASP, 6 runs (98 to 102 atoms): 327 to 1,118 s each on 16 vCPUs (AMD EPYC, Intel Xeon).", "r²SCAN response to a field in VASP, 4 runs (98 atoms): 1,099 to 2,452 s each on 16 vCPUs (AMD EPYC, Intel Xeon).", "r²SCAN+rVV10 force constants in VASP, 4 runs (98 atoms): 456 to 979 s each on 16 vCPUs (AMD EPYC, Intel Xeon).", "r²SCAN+rVV10 elastic constants in VASP, 6 runs (98 to 102 atoms): 777 to 2,250 s each on 16 vCPUs (AMD EPYC, Intel Xeon).", "HSE06 levels in VASP, 4 runs (98 atoms): 357 to 445 s each on 16 vCPUs (AMD EPYC).", "r²SCAN optical spectrum in VASP, 4 runs (98 atoms): 498 to 1,123 s each on 16 vCPUs (AMD EPYC, Intel Xeon)."]}